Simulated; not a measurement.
{"material": "amorphous Hf₀.₈Sr₀.₂O₁.₈ on GaN", "family": "amorphous insulators on GaN and silicon carbide", "design": {"channel": "GaN", "host": "Hf", "guest": "Sr", "share": 0.2, "nitrogen": 0}, "what": "one periodic stack of amorphous Hf₀.₈Sr₀.₂O₁.₈ and GaN(0001), with two interfaces", "formula": "Ga120Hf28Sr7H18N120O72", "method": "Quenched from the melt with the learned potential PET-MAD, and partly relaxed in r²SCAN with the channel's inner planes held. The barriers use this stack's line-up, HSE06 edges for the channel, and dielectric-dependent PBE0 edges for the vibrating glass. The channel is two mirrored halves, whose backs are capped with hydrogen and face each other across a gap.", "check_against_measurements": {"summary": "Barriers for holes were compared with 18 photoemission values from three groups, mostly of simple oxides on GaN. A change of insulator within one group's values was 0.63 eV off, against 1.03 eV for predicting no change, but among the metal oxides alone it was hardly better than predicting no change. Barriers for electrons failed the same check (1.6 eV off, no better than no change), and oxynitrides, the interface's own dipole and the other properties are unchecked.", "properties": {"barrier for holes": {"bar": "missed, with an error in a change of 0.63 eV, where 0.5 was allowed and predicting no change gives 1.03", "least_change_taken_as_resolved": "0.65 eV"}}, "failed": {"barrier for electrons": "an error in a change of 1.63 eV, against a bar of 0.50 and 1.60 for predicting no change"}}, "known_limit": "Against 12 measured cases on GaN and SiC, ten of this method's conduction edges were within about 0.8 eV, as often high as low. MgO's was about 3 eV too low, and that of an oxide of Al and Ti 1.5 eV too high. So a change in the barrier for electrons between insulators was no better than predicting none.", "caveats": ["By our own rule, a cell is partly crystallised if its cations' strongest Bragg peak is over half a perfect crystal's. Glassy ones have 0.15 to 0.4 of it, and some lie between.", "The hybrid's gaps of these glasses can miss those of real films by about 2 eV either way. Silica's is 9.9 eV against a measured 8.9 (Afanas'ev and Stesmans, 2000), and MgO's barriers on GaN are 2.3 eV for holes and 0.1 for electrons, against a measured 1.2 and 2.8 (Supardan and colleagues, 2019)."], "against_photoemission": "This very pair wasn't compared. In the check's HfO₂ on GaN, the barrier for holes is 0.31 eV above the median of 2 series of measurements (whose values span 1.3 eV). This design may miss by another amount.", "quench_ps": 13.8, "partly_crystallised": false, "strongest_bragg_peak_of_the_cations": 0.243, "barriers_ev": {"electrons": 2.092, "holes": 1.091}, "r2scan_gap_at_one_k_point_ev": 2.29, "largest_force_left_ev_angstrom": 0.129, "structure_from_learned_potential": {"lattice_angstrom": [[9.567, 5.524, 0.0], [-9.567, 5.524, 0.0], [0.0, 0.0, 44.788]], "sites_fractional": [["Ga", 0.996, 0.5027, 0.6294], ["Ga", 0.1654, 0.8349, 0.627], ["Ga", 0.0003, 0.9998, 0.6265], ["Ga", 0.1607, 0.3326, 0.6269], ["Ga", 0.3253, 0.6604, 0.6235], ["Ga", 0.3291, 0.1729, 0.6274], ["Ga", 0.4979, 0.5046, 0.6263], ["Ga", 0.6638, 0.8308, 0.6226], ["Ga", 0.4966, 0.0001, 0.6184], ["Ga", 0.665, 0.3365, 0.6263], ["Ga", 0.8314, 0.6673, 0.6283], ["Ga", 0.832, 0.1694, 0.6264], ["N", 0.1614, 0.6669, 0.6119], ["N", 0.3312, 0.0047, 0.6125], ["N", 0.1613, 0.1664, 0.6114], ["N", 0.3292, 0.4971, 0.6108], ["N", 0.4947, 0.8316, 0.6109], ["N", 0.4985, 0.3365, 0.6127], ["N", 0.6661, 0.6654, 0.6114], ["N", 0.832, 0.0023, 0.6123], ["N", 0.665, 0.1667, 0.6116], ["N", 0.8324, 0.5022, 0.6127], ["N", 0.9986, 0.8326, 0.6126], ["N", 0.9951, 0.3366, 0.613], ["Ga", 0.1647, 0.6661, 0.5686], ["Ga", 0.3306, 0.0006, 0.5679], ["Ga", 0.1657, 0.1668, 0.5685], ["Ga", 0.3328, 0.4986, 0.568], ["Ga", 0.4991, 0.8317, 0.5669], ["Ga", 0.4997, 0.3337, 0.569], ["Ga", 0.6669, 0.6649, 0.5682], ["Ga", 0.8345, 0.0013, 0.5684], ["Ga", 0.6686, 0.1687, 0.5675], ["Ga", 0.8344, 0.5012, 0.5692], ["Ga", 0.9991, 0.8328, 0.569], ["Ga", 0.0002, 0.3349, 0.5691], ["N", 0.0, 0.5, 0.5542], ["N", 0.1667, 0.8333, 0.5542], ["N", 0.0, 0.0, 0.5542], ["N", 0.1667, 0.3333, 0.5542], ["N", 0.3333, 0.6667, 0.5542], ["N", 0.3333, 0.1667, 0.5542], ["N", 0.5, 0.5, 0.5542], ["N", 0.6667, 0.8333, 0.5542], ["N", 0.5, 0.0, 0.5542], ["N", 0.6667, 0.3333, 0.5542], ["N", 0.8333, 0.6667, 0.5542], ["N", 0.8333, 0.1667, 0.5542], ["Ga", 0.0, 0.5, 0.5105], ["Ga", 0.1667, 0.8333, 0.5105], ["Ga", 0.0, 0.0, 0.5105], ["Ga", 0.1667, 0.3333, 0.5105], ["Ga", 0.3333, 0.6667, 0.5105], ["Ga", 0.3333, 0.1667, 0.5105], ["Ga", 0.5, 0.5, 0.5105], ["Ga", 0.6667, 0.8333, 0.5105], ["Ga", 0.5, 0.0, 0.5105], ["Ga", 0.6667, 0.3333, 0.5105], ["Ga", 0.8333, 0.6667, 0.5105], ["Ga", 0.8333, 0.1667, 0.5105], ["N", 0.1667, 0.6667, 0.4962], ["N", 0.3333, 1.0, 0.4962], ["N", 0.1667, 0.1667, 0.4962], ["N", 0.3333, 0.5, 0.4962], ["N", 0.5, 0.8333, 0.4962], ["N", 0.5, 0.3333, 0.4962], ["N", 0.6667, 0.6667, 0.4962], ["N", 0.8333, 1.0, 0.4962], ["N", 0.6667, 0.1667, 0.4962], ["N", 0.8333, 0.5, 0.4962], ["N", 0.0, 0.8333, 0.4962], ["N", 1.0, 0.3333, 0.4962], ["Ga", 0.1667, 0.6667, 0.4525], ["Ga", 0.3333, 1.0, 0.4525], ["Ga", 0.1667, 0.1667, 0.4525], ["Ga", 0.3333, 0.5, 0.4525], ["Ga", 0.5, 0.8333, 0.4525], ["Ga", 0.5, 0.3333, 0.4525], ["Ga", 0.6667, 0.6667, 0.4525], ["Ga", 0.8333, 1.0, 0.4525], ["Ga", 0.6667, 0.1667, 0.4525], ["Ga", 0.8333, 0.5, 0.4525], ["Ga", 0.0, 0.8333, 0.4525], ["Ga", 1.0, 0.3333, 0.4525], ["N", 0.0, 0.5, 0.4382], ["N", 0.1667, 0.8333, 0.4382], ["N", 0.0, 0.0, 0.4382], ["N", 0.1667, 0.3333, 0.4382], ["N", 0.3333, 0.6667, 0.4382], ["N", 0.3333, 0.1667, 0.4382], ["N", 0.5, 0.5, 0.4382], ["N", 0.6667, 0.8333, 0.4382], ["N", 0.5, 0.0, 0.4382], ["N", 0.6667, 0.3333, 0.4382], ["N", 0.8333, 0.6667, 0.4382], ["N", 0.8333, 0.1667, 0.4382], ["Ga", 0.0, 0.5, 0.3945], ["Ga", 0.1667, 0.8333, 0.3945], ["Ga", 0.0, 0.0, 0.3945], ["Ga", 0.1667, 0.3333, 0.3945], ["Ga", 0.3333, 0.6667, 0.3945], ["Ga", 0.3333, 0.1667, 0.3945], ["Ga", 0.5, 0.5, 0.3945], ["Ga", 0.6667, 0.8333, 0.3945], ["Ga", 0.5, 0.0, 0.3945], ["Ga", 0.6667, 0.3333, 0.3945], ["Ga", 0.8333, 0.6667, 0.3945], ["Ga", 0.8333, 0.1667, 0.3945], ["N", 0.1667, 0.6667, 0.3802], ["N", 0.3333, 1.0, 0.3802], ["N", 0.1667, 0.1667, 0.3802], ["N", 0.3333, 0.5, 0.3802], ["N", 0.5, 0.8333, 0.3802], ["N", 0.5, 0.3333, 0.3802], ["N", 0.6667, 0.6667, 0.3802], ["N", 0.8333, 1.0, 0.3802], ["N", 0.6667, 0.1667, 0.3802], ["N", 0.8333, 0.5, 0.3802], ["N", 0.0, 0.8333, 0.3802], ["N", 1.0, 0.3333, 0.3802], ["H", 0.3333, 1.0, 0.3574], ["H", 0.1667, 0.1667, 0.3574], ["H", 0.3333, 0.5, 0.3574], ["H", 0.5, 0.8333, 0.3574], ["H", 0.6667, 0.6667, 0.3574], ["H", 0.6667, 0.1667, 0.3574], ["H", 0.8333, 0.5, 0.3574], ["H", 0.0, 0.8333, 0.3574], ["H", 1.0, 0.3333, 0.3574], ["Ga", 0.0028, 0.5028, 0.9974], ["Ga", 0.1722, 0.8322, 0.9984], ["Ga", 0.9964, 0.9954, 0.9999], ["Ga", 0.1702, 0.3307, 0.0087], ["Ga", 0.3403, 0.6646, 0.0003], ["Ga", 0.3359, 0.1644, 0.9984], ["Ga", 0.5067, 0.4954, 0.003], ["Ga", 0.6679, 0.8335, 0.0008], ["Ga", 0.5041, 0.0029, 0.0009], ["Ga", 0.6698, 0.334, 0.9997], ["Ga", 0.8382, 0.6689, 0.9998], ["Ga", 0.8355, 0.1634, 0.9985], ["N", 0.1707, 0.6625, 0.0134], ["N", 0.3359, 0.0006, 0.0143], ["N", 0.1667, 0.1618, 0.0143], ["N", 0.3378, 0.4968, 0.0156], ["N", 0.5017, 0.834, 0.0149], ["N", 0.5021, 0.327, 0.0154], ["N", 0.6711, 0.6682, 0.0151], ["N", 0.8332, 0.0002, 0.0149], ["N", 0.6742, 0.17, 0.0143], ["N", 0.8367, 0.4998, 0.0141], ["N", 0.0056, 0.8343, 0.0143], ["N", 0.0023, 0.3333, 0.0128], ["Ga", 0.1668, 0.6662, 0.0571], ["Ga", 0.3334, 0.9997, 0.0575], ["Ga", 0.167, 0.1636, 0.0586], ["Ga", 0.3356, 0.5018, 0.0594], ["Ga", 0.5007, 0.8341, 0.0581], ["Ga", 0.5003, 0.3315, 0.0583], ["Ga", 0.6685, 0.6678, 0.0583], ["Ga", 0.8333, 0.0003, 0.058], ["Ga", 0.6676, 0.1675, 0.0577], ["Ga", 0.8336, 0.5001, 0.0575], ["Ga", 0.001, 0.8332, 0.0575], ["Ga", 0.9977, 0.3335, 0.0581], ["N", 0.0, 0.5, 0.0723], ["N", 0.1667, 0.8333, 0.0723], ["N", 0.0, 0.0, 0.0723], ["N", 0.1667, 0.3333, 0.0723], ["N", 0.3333, 0.6667, 0.0723], ["N", 0.3333, 0.1667, 0.0723], ["N", 0.5, 0.5, 0.0723], ["N", 0.6667, 0.8333, 0.0723], ["N", 0.5, 0.0, 0.0723], ["N", 0.6667, 0.3333, 0.0723], ["N", 0.8333, 0.6667, 0.0723], ["N", 0.8333, 0.1667, 0.0723], ["Ga", 0.0, 0.5, 0.116], ["Ga", 0.1667, 0.8333, 0.116], ["Ga", 0.0, 0.0, 0.116], ["Ga", 0.1667, 0.3333, 0.116], ["Ga", 0.3333, 0.6667, 0.116], ["Ga", 0.3333, 0.1667, 0.116], ["Ga", 0.5, 0.5, 0.116], ["Ga", 0.6667, 0.8333, 0.116], ["Ga", 0.5, 0.0, 0.116], ["Ga", 0.6667, 0.3333, 0.116], ["Ga", 0.8333, 0.6667, 0.116], ["Ga", 0.8333, 0.1667, 0.116], ["N", 0.1667, 0.6667, 0.1303], ["N", 0.3333, 1.0, 0.1303], ["N", 0.1667, 0.1667, 0.1303], ["N", 0.3333, 0.5, 0.1303], ["N", 0.5, 0.8333, 0.1303], ["N", 0.5, 0.3333, 0.1303], ["N", 0.6667, 0.6667, 0.1303], ["N", 0.8333, 1.0, 0.1303], ["N", 0.6667, 0.1667, 0.1303], ["N", 0.8333, 0.5, 0.1303], ["N", 0.0, 0.8333, 0.1303], ["N", 1.0, 0.3333, 0.1303], ["Ga", 0.1667, 0.6667, 0.174], ["Ga", 0.3333, 1.0, 0.174], ["Ga", 0.1667, 0.1667, 0.174], ["Ga", 0.3333, 0.5, 0.174], ["Ga", 0.5, 0.8333, 0.174], ["Ga", 0.5, 0.3333, 0.174], ["Ga", 0.6667, 0.6667, 0.174], ["Ga", 0.8333, 1.0, 0.174], ["Ga", 0.6667, 0.1667, 0.174], ["Ga", 0.8333, 0.5, 0.174], ["Ga", 0.0, 0.8333, 0.174], ["Ga", 1.0, 0.3333, 0.174], ["N", 0.0, 0.5, 0.1883], ["N", 0.1667, 0.8333, 0.1883], ["N", 0.0, 0.0, 0.1883], ["N", 0.1667, 0.3333, 0.1883], ["N", 0.3333, 0.6667, 0.1883], ["N", 0.3333, 0.1667, 0.1883], ["N", 0.5, 0.5, 0.1883], ["N", 0.6667, 0.8333, 0.1883], ["N", 0.5, 0.0, 0.1883], ["N", 0.6667, 0.3333, 0.1883], ["N", 0.8333, 0.6667, 0.1883], ["N", 0.8333, 0.1667, 0.1883], ["Ga", 0.0, 0.5, 0.232], ["Ga", 0.1667, 0.8333, 0.232], ["Ga", 0.0, 0.0, 0.232], ["Ga", 0.1667, 0.3333, 0.232], ["Ga", 0.3333, 0.6667, 0.232], ["Ga", 0.3333, 0.1667, 0.232], ["Ga", 0.5, 0.5, 0.232], ["Ga", 0.6667, 0.8333, 0.232], ["Ga", 0.5, 0.0, 0.232], ["Ga", 0.6667, 0.3333, 0.232], ["Ga", 0.8333, 0.6667, 0.232], ["Ga", 0.8333, 0.1667, 0.232], ["N", 0.1667, 0.6667, 0.2462], ["N", 0.3333, 1.0, 0.2462], ["N", 0.1667, 0.1667, 0.2462], ["N", 0.3333, 0.5, 0.2462], ["N", 0.5, 0.8333, 0.2462], ["N", 0.5, 0.3333, 0.2462], ["N", 0.6667, 0.6667, 0.2462], ["N", 0.8333, 1.0, 0.2462], ["N", 0.6667, 0.1667, 0.2462], ["N", 0.8333, 0.5, 0.2462], ["N", 0.0, 0.8333, 0.2462], ["N", 1.0, 0.3333, 0.2462], ["H", 0.3333, 1.0, 0.269], ["H", 0.1667, 0.1667, 0.269], ["H", 0.3333, 0.5, 0.269], ["H", 0.5, 0.8333, 0.269], ["H", 0.6667, 0.6667, 0.269], ["H", 0.6667, 0.1667, 0.269], ["H", 0.8333, 0.5, 0.269], ["H", 0.0, 0.8333, 0.269], ["H", 1.0, 0.3333, 0.269], ["O", 0.3912, 0.8125, 0.7071], ["O", 0.5127, 0.1713, 0.9111], ["O", 0.3382, 0.5986, 0.8408], ["Hf", 0.511, 0.9516, 0.7405], ["O", 0.0878, 0.3296, 0.7872], ["O", 0.5233, 0.0775, 0.7784], ["O", 0.4183, 0.2914, 0.7181], ["O", 0.193, 0.8321, 0.9588], ["O", 0.0085, 0.5251, 0.671], ["O", 0.7714, 0.0109, 0.8353], ["Sr", 0.5173, 0.3689, 0.8288], ["Hf", 0.2338, 0.4739, 0.7534], ["O", 0.6127, 0.3785, 0.7766], ["O", 0.6079, 0.1202, 0.7151], ["Hf", 0.156, 0.1665, 0.8711], ["O", 0.4402, 0.6679, 0.9012], ["Hf", 0.3735, 0.4823, 0.8774], ["Hf", 0.7686, 0.2776, 0.6979], ["O", 0.652, 0.8266, 0.6636], ["O", 0.2368, 0.6102, 0.7882], ["O", 0.1866, 0.8431, 0.6679], ["O", 0.3109, 0.1912, 0.667], ["Hf", 0.3236, 0.0167, 0.7911], ["O", 0.3345, 0.1885, 0.9584], ["Sr", 0.1762, 0.0082, 0.7039], ["Hf", 0.1608, 0.4264, 0.8285], ["O", 0.2946, 0.1611, 0.7734], ["O", 0.4909, 0.8738, 0.818], ["O", 0.3029, 0.8992, 0.7511], ["Hf", 0.4679, 0.3244, 0.9296], ["O", 0.3807, 0.6504, 0.9611], ["O", 0.3617, 0.4317, 0.9222], ["Hf", 0.1361, 0.7042, 0.7654], ["O", 0.5311, 0.0237, 0.9607], ["O", 0.7901, 0.286, 0.808], ["Hf", 0.732, 0.8504, 0.7569], ["O", 0.7365, 0.0407, 0.77], ["O", 0.8867, 0.7763, 0.8469], ["Hf", 0.403, 0.0765, 0.8734], ["O", 0.4781, 0.5236, 0.6672], ["Hf", 0.8426, 0.5176, 0.9335], ["O", 0.9999, 0.097, 0.9034], ["Sr", 0.0991, 0.7404, 0.8527], ["O", 0.7435, 0.4687, 0.8538], ["Sr", 0.0623, 0.3431, 0.9268], ["O", 0.7446, 0.7903, 0.9055], ["Hf", 0.4862, 0.7061, 0.6925], ["O", 0.0121, 0.4624, 0.8453], ["O", 0.9125, 0.022, 0.7253], ["Sr", 0.0634, 0.888, 0.9277], ["O", 0.5063, 0.7785, 0.7611], ["O", 0.1593, 0.5821, 0.7318], ["Hf", 0.824, 0.9759, 0.9296], ["O", 0.8613, 0.6677, 0.9595], ["O", 0.567, 0.5797, 0.8579], ["Hf", 0.8782, 0.9219, 0.8222], ["O", 0.6684, 0.8263, 0.9593], ["O", 0.6555, 0.5004, 0.9131], ["O", 0.7738, 0.4362, 0.7233], ["O", 0.3835, 0.5346, 0.7194], ["Hf", 0.82, 0.9855, 0.686], ["Hf", 0.6718, 0.1648, 0.9331], ["Hf", 0.8477, 0.6321, 0.7098], ["O", 0.0511, 0.7396, 0.7216], ["O", 0.8255, 0.3353, 0.904], ["O", 0.3825, 0.2828, 0.8835], ["O", 0.6749, 0.7633, 0.7994], ["O", 0.8824, 0.2854, 0.741], ["O", 0.5342, 0.4909, 0.9631], ["Hf", 0.4621, 0.6943, 0.8021], ["O", 0.9395, 0.5668, 0.7756], ["Hf", 0.5314, 0.641, 0.9378], ["O", 0.1566, 0.2847, 0.7338], ["Hf", 0.1771, 0.6835, 0.6911], ["O", 0.9266, 0.9749, 0.7791], ["O", 0.3989, 0.489, 0.7795], ["Hf", 0.3219, 0.3593, 0.6892], ["O", 0.675, 0.3361, 0.9572], ["O", 0.1525, 0.3649, 0.8771], ["O", 0.9682, 0.9916, 0.96], ["O", 0.1589, 0.3353, 0.6672], ["Hf", 0.7547, 0.6412, 0.8778], ["Hf", 0.7946, 0.3788, 0.7686], ["O", 0.8395, 0.1587, 0.9562], ["O", 0.6476, 0.8806, 0.7164], ["Hf", 0.6554, 0.0722, 0.8112], ["Sr", 0.3652, 0.8259, 0.9312], ["O", 0.6808, 0.0156, 0.9099], ["O", 0.0559, 0.0784, 0.8352], ["O", 0.8243, 0.1565, 0.6693], ["O", 0.6248, 0.149, 0.853], ["O", 0.3546, 0.8836, 0.8786], ["O", 0.752, 0.7065, 0.7335], ["O", 0.3808, 0.109, 0.8303], ["O", 0.987, 0.486, 0.9563], ["O", 0.9351, 0.6522, 0.899], ["Hf", 0.81, 0.341, 0.8579], ["Hf", 0.4361, 0.3431, 0.7587], ["O", 0.6834, 0.3204, 0.6656], ["O", 0.9797, 0.9824, 0.6675], ["O", 0.2827, 0.3387, 0.8377], ["O", 0.3193, 0.6563, 0.6646], ["Sr", 0.5683, 0.8597, 0.8691], ["Hf", 0.9647, 0.1694, 0.7578], ["O", 0.1579, 0.829, 0.8012], ["O", 0.8213, 0.6632, 0.6689], ["O", 0.1972, 0.0098, 0.882]]}, "structure_after_r2scan": {"lattice_angstrom": [[9.567, 5.524, 0.0], [-9.567, 5.524, 0.0], [0.0, 0.0, 44.788]], "sites_fractional": [["Ga", 0.9964, 0.5022, 0.6293], ["Ga", 0.1658, 0.8343, 0.6271], ["Ga", 0.9996, 0.9988, 0.6268], ["Ga", 0.1603, 0.3312, 0.6269], ["Ga", 0.3257, 0.6594, 0.6244], ["Ga", 0.329, 0.1722, 0.6265], ["Ga", 0.4976, 0.5031, 0.6269], ["Ga", 0.6628, 0.8294, 0.6232], ["Ga", 0.4967, 1.0, 0.619], ["Ga", 0.6652, 0.3362, 0.6264], ["Ga", 0.8316, 0.6664, 0.6281], ["Ga", 0.8319, 0.1687, 0.6267], ["N", 0.1626, 0.6666, 0.6121], ["N", 0.3313, 0.004, 0.6122], ["N", 0.1601, 0.1652, 0.6112], ["N", 0.3294, 0.4965, 0.611], ["N", 0.4942, 0.8309, 0.6113], ["N", 0.4992, 0.3365, 0.6125], ["N", 0.6656, 0.6647, 0.6116], ["N", 0.8308, 0.001, 0.6124], ["N", 0.6652, 0.1663, 0.6117], ["N", 0.8329, 0.5018, 0.6125], ["N", 0.9989, 0.8324, 0.6126], ["N", 0.9948, 0.3357, 0.613], ["Ga", 0.1649, 0.666, 0.5688], ["Ga", 0.3308, 0.0005, 0.568], ["Ga", 0.1653, 0.1667, 0.5685], ["Ga", 0.3328, 0.4986, 0.5683], ["Ga", 0.499, 0.8315, 0.5673], ["Ga", 0.5, 0.3342, 0.569], ["Ga", 0.6669, 0.665, 0.5684], ["Ga", 0.8344, 0.0011, 0.5687], ["Ga", 0.6686, 0.1685, 0.5678], ["Ga", 0.8345, 0.5012, 0.5692], ["Ga", 0.9992, 0.8328, 0.5691], ["Ga", 0.0001, 0.3348, 0.5693], ["N", 0.0, 0.5, 0.5542], ["N", 0.1667, 0.8333, 0.5542], ["N", 0.0, 0.0, 0.5542], ["N", 0.1667, 0.3333, 0.5542], ["N", 0.3333, 0.6667, 0.5542], ["N", 0.3333, 0.1667, 0.5542], ["N", 0.5, 0.5, 0.5542], ["N", 0.6667, 0.8333, 0.5542], ["N", 0.5, 0.0, 0.5542], ["N", 0.6667, 0.3333, 0.5542], ["N", 0.8333, 0.6667, 0.5542], ["N", 0.8333, 0.1667, 0.5542], ["Ga", 0.0, 0.5, 0.5105], ["Ga", 0.1667, 0.8333, 0.5105], ["Ga", 0.0, 0.0, 0.5105], ["Ga", 0.1667, 0.3333, 0.5105], ["Ga", 0.3333, 0.6667, 0.5105], ["Ga", 0.3333, 0.1667, 0.5105], ["Ga", 0.5, 0.5, 0.5105], ["Ga", 0.6667, 0.8333, 0.5105], ["Ga", 0.5, 0.0, 0.5105], ["Ga", 0.6667, 0.3333, 0.5105], ["Ga", 0.8333, 0.6667, 0.5105], ["Ga", 0.8333, 0.1667, 0.5105], ["N", 0.1667, 0.6667, 0.4962], ["N", 0.3333, 1.0, 0.4962], ["N", 0.1667, 0.1667, 0.4962], ["N", 0.3333, 0.5, 0.4962], ["N", 0.5, 0.8333, 0.4962], ["N", 0.5, 0.3333, 0.4962], ["N", 0.6667, 0.6667, 0.4962], ["N", 0.8333, 1.0, 0.4962], ["N", 0.6667, 0.1667, 0.4962], ["N", 0.8333, 0.5, 0.4962], ["N", 0.0, 0.8333, 0.4962], ["N", 1.0, 0.3333, 0.4962], ["Ga", 0.1667, 0.6667, 0.4525], ["Ga", 0.3333, 1.0, 0.4525], ["Ga", 0.1667, 0.1667, 0.4525], ["Ga", 0.3333, 0.5, 0.4525], ["Ga", 0.5, 0.8333, 0.4525], ["Ga", 0.5, 0.3333, 0.4525], ["Ga", 0.6667, 0.6667, 0.4525], ["Ga", 0.8333, 1.0, 0.4525], ["Ga", 0.6667, 0.1667, 0.4525], ["Ga", 0.8333, 0.5, 0.4525], ["Ga", 0.0, 0.8333, 0.4525], ["Ga", 1.0, 0.3333, 0.4525], ["N", 0.0, 0.5, 0.4382], ["N", 0.1667, 0.8333, 0.4382], ["N", 0.0, 0.0, 0.4382], ["N", 0.1667, 0.3333, 0.4382], ["N", 0.3333, 0.6667, 0.4382], ["N", 0.3333, 0.1667, 0.4382], ["N", 0.5, 0.5, 0.4382], ["N", 0.6667, 0.8333, 0.4382], ["N", 0.5, 0.0, 0.4382], ["N", 0.6667, 0.3333, 0.4382], ["N", 0.8333, 0.6667, 0.4382], ["N", 0.8333, 0.1667, 0.4382], ["Ga", 0.0, 0.5, 0.3945], ["Ga", 0.1667, 0.8333, 0.3945], ["Ga", 0.0, 0.0, 0.3945], ["Ga", 0.1667, 0.3333, 0.3945], ["Ga", 0.3333, 0.6667, 0.3945], ["Ga", 0.3333, 0.1667, 0.3945], ["Ga", 0.5, 0.5, 0.3945], ["Ga", 0.6667, 0.8333, 0.3945], ["Ga", 0.5, 0.0, 0.3945], ["Ga", 0.6667, 0.3333, 0.3945], ["Ga", 0.8333, 0.6667, 0.3945], ["Ga", 0.8333, 0.1667, 0.3945], ["N", 0.1667, 0.6667, 0.3802], ["N", 0.3333, 1.0, 0.3802], ["N", 0.1667, 0.1667, 0.3802], ["N", 0.3333, 0.5, 0.3802], ["N", 0.5, 0.8333, 0.3802], ["N", 0.5, 0.3333, 0.3802], ["N", 0.6667, 0.6667, 0.3802], ["N", 0.8333, 1.0, 0.3802], ["N", 0.6667, 0.1667, 0.3802], ["N", 0.8333, 0.5, 0.3802], ["N", 0.0, 0.8333, 0.3802], ["N", 1.0, 0.3333, 0.3802], ["H", 0.3333, 1.0, 0.3574], ["H", 0.1667, 0.1667, 0.3574], ["H", 0.3333, 0.5, 0.3574], ["H", 0.5, 0.8333, 0.3574], ["H", 0.6667, 0.6667, 0.3574], ["H", 0.6667, 0.1667, 0.3574], ["H", 0.8333, 0.5, 0.3574], ["H", 0.0, 0.8333, 0.3574], ["H", 1.0, 0.3333, 0.3574], ["Ga", 0.0026, 0.5034, 0.9974], ["Ga", 0.1716, 0.8339, 0.9984], ["Ga", 0.9957, 0.9956, 0.9996], ["Ga", 0.1706, 0.3318, 0.0085], ["Ga", 0.3394, 0.6658, 0.0006], ["Ga", 0.3364, 0.1662, 0.9985], ["Ga", 0.5075, 0.497, 0.0025], ["Ga", 0.6674, 0.8342, 0.0009], ["Ga", 0.5038, 0.0037, 0.0009], ["Ga", 0.6702, 0.3349, 0.9997], ["Ga", 0.8381, 0.6692, 0.9994], ["Ga", 0.8347, 0.1637, 0.9984], ["N", 0.1702, 0.6639, 0.0135], ["N", 0.3361, 0.0021, 0.0143], ["N", 0.1664, 0.1622, 0.0141], ["N", 0.3386, 0.498, 0.0155], ["N", 0.5015, 0.835, 0.015], ["N", 0.5029, 0.3291, 0.0152], ["N", 0.6716, 0.6692, 0.0149], ["N", 0.8331, 0.0008, 0.0149], ["N", 0.674, 0.1707, 0.0143], ["N", 0.8368, 0.5007, 0.014], ["N", 0.0047, 0.8347, 0.0142], ["N", 0.0022, 0.3337, 0.0129], ["Ga", 0.1666, 0.6666, 0.0571], ["Ga", 0.3334, 1.0, 0.0574], ["Ga", 0.1667, 0.1634, 0.0584], ["Ga", 0.3358, 0.5019, 0.0592], ["Ga", 0.5006, 0.8342, 0.0581], ["Ga", 0.5005, 0.3318, 0.0581], ["Ga", 0.6686, 0.6679, 0.058], ["Ga", 0.8331, 0.0003, 0.0579], ["Ga", 0.6676, 0.1675, 0.0576], ["Ga", 0.8335, 0.5002, 0.0573], ["Ga", 0.0008, 0.8331, 0.0574], ["Ga", 0.9976, 0.3336, 0.0579], ["N", 0.0, 0.5, 0.0723], ["N", 0.1667, 0.8333, 0.0723], ["N", 0.0, 0.0, 0.0723], ["N", 0.1667, 0.3333, 0.0723], ["N", 0.3333, 0.6667, 0.0723], ["N", 0.3333, 0.1667, 0.0723], ["N", 0.5, 0.5, 0.0723], ["N", 0.6667, 0.8333, 0.0723], ["N", 0.5, 0.0, 0.0723], ["N", 0.6667, 0.3333, 0.0723], ["N", 0.8333, 0.6667, 0.0723], ["N", 0.8333, 0.1667, 0.0723], ["Ga", 0.0, 0.5, 0.116], ["Ga", 0.1667, 0.8333, 0.116], ["Ga", 0.0, 0.0, 0.116], ["Ga", 0.1667, 0.3333, 0.116], ["Ga", 0.3333, 0.6667, 0.116], ["Ga", 0.3333, 0.1667, 0.116], ["Ga", 0.5, 0.5, 0.116], ["Ga", 0.6667, 0.8333, 0.116], ["Ga", 0.5, 0.0, 0.116], ["Ga", 0.6667, 0.3333, 0.116], ["Ga", 0.8333, 0.6667, 0.116], ["Ga", 0.8333, 0.1667, 0.116], ["N", 0.1667, 0.6667, 0.1303], ["N", 0.3333, 1.0, 0.1303], ["N", 0.1667, 0.1667, 0.1303], ["N", 0.3333, 0.5, 0.1303], ["N", 0.5, 0.8333, 0.1303], ["N", 0.5, 0.3333, 0.1303], ["N", 0.6667, 0.6667, 0.1303], ["N", 0.8333, 1.0, 0.1303], ["N", 0.6667, 0.1667, 0.1303], ["N", 0.8333, 0.5, 0.1303], ["N", 0.0, 0.8333, 0.1303], ["N", 1.0, 0.3333, 0.1303], ["Ga", 0.1667, 0.6667, 0.174], ["Ga", 0.3333, 1.0, 0.174], ["Ga", 0.1667, 0.1667, 0.174], ["Ga", 0.3333, 0.5, 0.174], ["Ga", 0.5, 0.8333, 0.174], ["Ga", 0.5, 0.3333, 0.174], ["Ga", 0.6667, 0.6667, 0.174], ["Ga", 0.8333, 1.0, 0.174], ["Ga", 0.6667, 0.1667, 0.174], ["Ga", 0.8333, 0.5, 0.174], ["Ga", 0.0, 0.8333, 0.174], ["Ga", 1.0, 0.3333, 0.174], ["N", 0.0, 0.5, 0.1883], ["N", 0.1667, 0.8333, 0.1883], ["N", 0.0, 0.0, 0.1883], ["N", 0.1667, 0.3333, 0.1883], ["N", 0.3333, 0.6667, 0.1883], ["N", 0.3333, 0.1667, 0.1883], ["N", 0.5, 0.5, 0.1883], ["N", 0.6667, 0.8333, 0.1883], ["N", 0.5, 0.0, 0.1883], ["N", 0.6667, 0.3333, 0.1883], ["N", 0.8333, 0.6667, 0.1883], ["N", 0.8333, 0.1667, 0.1883], ["Ga", 0.0, 0.5, 0.232], ["Ga", 0.1667, 0.8333, 0.232], ["Ga", 0.0, 0.0, 0.232], ["Ga", 0.1667, 0.3333, 0.232], ["Ga", 0.3333, 0.6667, 0.232], ["Ga", 0.3333, 0.1667, 0.232], ["Ga", 0.5, 0.5, 0.232], ["Ga", 0.6667, 0.8333, 0.232], ["Ga", 0.5, 0.0, 0.232], ["Ga", 0.6667, 0.3333, 0.232], ["Ga", 0.8333, 0.6667, 0.232], ["Ga", 0.8333, 0.1667, 0.232], ["N", 0.1667, 0.6667, 0.2462], ["N", 0.3333, 1.0, 0.2462], ["N", 0.1667, 0.1667, 0.2462], ["N", 0.3333, 0.5, 0.2462], ["N", 0.5, 0.8333, 0.2462], ["N", 0.5, 0.3333, 0.2462], ["N", 0.6667, 0.6667, 0.2462], ["N", 0.8333, 1.0, 0.2462], ["N", 0.6667, 0.1667, 0.2462], ["N", 0.8333, 0.5, 0.2462], ["N", 0.0, 0.8333, 0.2462], ["N", 1.0, 0.3333, 0.2462], ["H", 0.3333, 1.0, 0.269], ["H", 0.1667, 0.1667, 0.269], ["H", 0.3333, 0.5, 0.269], ["H", 0.5, 0.8333, 0.269], ["H", 0.6667, 0.6667, 0.269], ["H", 0.6667, 0.1667, 0.269], ["H", 0.8333, 0.5, 0.269], ["H", 0.0, 0.8333, 0.269], ["H", 1.0, 0.3333, 0.269], ["O", 0.3894, 0.8083, 0.7076], ["O", 0.5103, 0.1718, 0.9112], ["O", 0.3345, 0.6018, 0.8409], ["Hf", 0.5093, 0.9531, 0.7407], ["O", 0.0814, 0.3315, 0.7872], ["O", 0.5207, 0.0801, 0.778], ["O", 0.3907, 0.2669, 0.7186], ["O", 0.1901, 0.836, 0.9588], ["O", 0.0105, 0.5252, 0.6706], ["O", 0.7656, 0.0086, 0.8345], ["Sr", 0.5082, 0.3707, 0.8269], ["Hf", 0.2285, 0.4741, 0.7541], ["O", 0.614, 0.3909, 0.7746], ["O", 0.6025, 0.1175, 0.7139], ["Hf", 0.1512, 0.1677, 0.8711], ["O", 0.4343, 0.6706, 0.9012], ["Hf", 0.3693, 0.485, 0.8772], ["Hf", 0.7652, 0.2767, 0.6981], ["O", 0.6483, 0.8234, 0.6641], ["O", 0.2311, 0.6118, 0.7884], ["O", 0.1903, 0.8436, 0.6676], ["O", 0.3107, 0.1922, 0.6658], ["Hf", 0.323, 0.0265, 0.7902], ["O", 0.3383, 0.1932, 0.9586], ["Sr", 0.1853, 0.0104, 0.7041], ["Hf", 0.1572, 0.4304, 0.8283], ["O", 0.3091, 0.1869, 0.7766], ["O", 0.4871, 0.8755, 0.8175], ["O", 0.3006, 0.9064, 0.7503], ["Hf", 0.4677, 0.3271, 0.9291], ["O", 0.3758, 0.6523, 0.9612], ["O", 0.362, 0.4358, 0.9219], ["Hf", 0.1355, 0.7097, 0.7654], ["O", 0.5293, 0.0241, 0.9609], ["O", 0.7832, 0.2886, 0.8076], ["Hf", 0.7292, 0.8509, 0.757], ["O", 0.7288, 0.0385, 0.7692], ["O", 0.8829, 0.7766, 0.8475], ["Hf", 0.3999, 0.0796, 0.8734], ["O", 0.4773, 0.5198, 0.6678], ["Hf", 0.8422, 0.5167, 0.9331], ["O", 0.9953, 0.0971, 0.9034], ["Sr", 0.0987, 0.7446, 0.8525], ["O", 0.7343, 0.4656, 0.8534], ["Sr", 0.0544, 0.3411, 0.9263], ["O", 0.7382, 0.7862, 0.9061], ["Hf", 0.4862, 0.7028, 0.6941], ["O", 0.0065, 0.4625, 0.8451], ["O", 0.907, 0.0223, 0.7255], ["Sr", 0.058, 0.8853, 0.9267], ["O", 0.5019, 0.777, 0.7608], ["O", 0.1598, 0.5845, 0.7318], ["Hf", 0.8195, 0.9734, 0.9295], ["O", 0.8601, 0.6664, 0.9592], ["O", 0.5628, 0.5805, 0.858], ["Hf", 0.8735, 0.9206, 0.8222], ["O", 0.6638, 0.8275, 0.9597], ["O", 0.6565, 0.4951, 0.9127], ["O", 0.7713, 0.4382, 0.7226], ["O", 0.3885, 0.5259, 0.7211], ["Hf", 0.817, 0.9841, 0.6862], ["Hf", 0.6691, 0.1645, 0.933], ["Hf", 0.8484, 0.6346, 0.7097], ["O", 0.0515, 0.7415, 0.7213], ["O", 0.8236, 0.3355, 0.9041], ["O", 0.3785, 0.2828, 0.8834], ["O", 0.6715, 0.7623, 0.7993], ["O", 0.8742, 0.285, 0.741], ["O", 0.5354, 0.4958, 0.9625], ["Hf", 0.46, 0.6965, 0.802], ["O", 0.9383, 0.572, 0.7751], ["Hf", 0.5253, 0.6435, 0.9377], ["O", 0.1466, 0.2874, 0.7335], ["Hf", 0.1775, 0.6826, 0.6912], ["O", 0.9225, 0.9771, 0.7793], ["O", 0.3938, 0.492, 0.7805], ["Hf", 0.3176, 0.3549, 0.689], ["O", 0.6765, 0.3364, 0.9575], ["O", 0.1491, 0.368, 0.8773], ["O", 0.9644, 0.9886, 0.9598], ["O", 0.1549, 0.3314, 0.6671], ["Hf", 0.7499, 0.6386, 0.8777], ["Hf", 0.7925, 0.3844, 0.7684], ["O", 0.8366, 0.158, 0.9564], ["O", 0.6449, 0.8809, 0.7166], ["Hf", 0.6511, 0.0737, 0.8111], ["Sr", 0.3618, 0.8294, 0.931], ["O", 0.6766, 0.0139, 0.9101], ["O", 0.0481, 0.0794, 0.8357], ["O", 0.8214, 0.1546, 0.6694], ["O", 0.6234, 0.1465, 0.8534], ["O", 0.3503, 0.8866, 0.8788], ["O", 0.7482, 0.7073, 0.7323], ["O", 0.3846, 0.1097, 0.8299], ["O", 0.9878, 0.4876, 0.9564], ["O", 0.9338, 0.652, 0.8986], ["Hf", 0.8043, 0.341, 0.8576], ["Hf", 0.4391, 0.3586, 0.7565], ["O", 0.6828, 0.3217, 0.6656], ["O", 0.9772, 0.9819, 0.6676], ["O", 0.2765, 0.3401, 0.838], ["O", 0.3198, 0.652, 0.6654], ["Sr", 0.563, 0.8619, 0.8688], ["Hf", 0.9591, 0.1707, 0.7578], ["O", 0.1572, 0.8369, 0.8004], ["O", 0.8243, 0.6642, 0.6686], ["O", 0.1931, 0.0113, 0.8814]]}, "definitions": "The barrier for holes is the channel's valence edge less the insulator's, and that for electrons is the insulator's conduction edge less the channel's. By our own rule, the glass's valence edge passes over one filled level for every 20 anions, which in oxides usually puts it 0.2 to 0.7 eV under the highest, and with nitrogen can put it further. Its conduction edge passes over up to as many empty levels that are spread over fewer than ten atoms.", "run_times": ["r²SCAN and HSE06 on the channel's crystal (4 atoms): 11 s on 16 vCPUs (Intel Xeon).", "melt, quench and vibrations of the glass with PET-MAD, 6 runs (98 atoms): 1,876 to 2,606 s each on 4 vCPUs (AMD EPYC).", "r²SCAN relaxation of the glass in the DFT code, 6 runs (98 atoms): 123 to 429 s each on 16 vCPUs (AMD EPYC, Intel Xeon).", "levels of the glass in the DFT code, once with HSE06 and twice with dielectric-dependent PBE0, 6 runs (98 atoms): 647 to 1,351 s each on 16 vCPUs (AMD EPYC, Intel Xeon).", "melt and quench of the insulator on the channel with PET-MAD, 10 runs (275 atoms): 570 to 1,622 s each on 16 vCPUs (AMD EPYC, Intel Xeon).", "r²SCAN relaxation of the stack in the DFT code, 10 runs (365 atoms): 509 to 1,015 s each on 16 vCPUs (AMD EPYC, Intel Xeon)."]}